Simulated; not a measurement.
{"formula": "Sc4CoPt2", "space_group": "R-3m", "property": "Bader charges", "method": {"name": "r²SCAN, with Bader's analysis of the density", "program": "our DFT code", "known_error": "In our tests on over 100 crystals, our DFT code's and VASP's mean charges of an element differed by 0.01 e in the median, and by about 0.3 e at most, in perchlorates, where our DFT code's match a calculation with all the electrons."}, "notes": ["A Bader charge is not an oxidation state: in a salt it's usually smaller, and in an alloy it also counts how the atoms share the space.", "Our own script averages the atoms' charges, and gives any maximum of the density on a bond between two like atoms of a non-metal or metalloid to those atoms.", "Electrons between the atoms, as in an electride, count as an atom's unless the density has a maximum there.", "The values leave out spin–orbit coupling.", "The remaining notes are on the crystal's structure and ground state.", "r²SCAN puts the magnetic metals Cr, Fe and Co too low in energy beside many of their compounds, so one that has been made can seem unstable, most of all where that element is among its competing phases.", "r²SCAN can give a metal moments that are too large, or that the real one lacks, and can choose the wrong order."], "values": {"mean_charges_e": {"Sc": 1.56, "Co": -0.96, "Pt": -2.63}, "mean_basin_volumes_Å3": {"Sc": 11.4, "Co": 18.5, "Pt": 34.2}}, "structure": {"cell": {"a": 4.548, "c": 22.213}, "sites": [["Sc", "6c", 0, 0, 0.125], ["Sc", "6c", 0, 0, 0.3759], ["Co", "3a", 0, 0, 0], ["Pt", "6c", 0, 0, 0.2516]], "relaxed_in": "r²SCAN", "starting_structure": "a calculated one from the Alexandria database"}, "ground_state": {"method": "r²SCAN", "program": "our DFT code", "energy_above_hull_meV_per_atom": 27, "magnetic_order": "antiferromagnetic"}, "run_times": {"this_property": ["Our DFT code, r²SCAN single point with Bader charges (14 atoms, 432 k-points, spin-polarised): 2.1 min on 16 vCPUs (AMD EPYC)."]}}